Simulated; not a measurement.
{"formula": "Mn2Pd2Au", "space_group": "C2/m", "property": "magnetic ground state among collinear orders", "method": {"name": "r²SCAN", "program": "dft", "known_error": "On metals of V to Ni other than oxides and halides in our tests, it told rightly whether a magnet has a net moment or is an antiferromagnet in 82 of 96, made strong magnets' net moments 14% too large on average, and gave moments to 13 of 22 that have no magnetic order. Its competing phases and elements may have used any of our builds. Put on one zero, their energies agreed within 0.13 meV per atom in nine of ten, but about one magnetic run in fifty ended in another state."}, "notes": ["The moments are spins alone, and a site's is that within a sphere whose radius is about 0.4 of its atom's shortest bond.", "The values with spin–orbit coupling rest on a further run, with no atom moved and the spins started along c. All the others leave it out.", "Plain r²SCAN's moments in the antiferromagnetic metals that we tested were about right where the measured ones are large, but 1 to 2 μB too high where those are about 2 μB or less. Plain r²SCAN also gives moments, small or large, to many metals that have no magnetic order.", "r²SCAN's large moments on Mn made several metals' volumes over 5% too large in our tests."], "caution": "Some of these results are doubtful; see the notes after them.", "structure": {"cell": {"a": 8.713, "b": 3.91, "c": 6.124, "beta": 132.63}, "sites": [["Mn", "4i", 0.4095, 0, 0.2108], ["Pd", "4i", 0.2005, 0, 0.612], ["Au", "2a", 0, 0, 0]], "relaxed_in": "r²SCAN", "starting_structure": "a calculated one from the Alexandria database"}, "values": {"magnetic_order": "antiferromagnetic", "kind_of_order_is_decided_in_this_method": true, "net_moment_μB_per_formula_unit": 0.0, "site_moments_μB": {"Mn": [4.13, -4.13], "Pd": [0.05, -0.05]}, "with_spin_orbit": {"sizes_of_spin_moments_μB": {"Mn": 4.12}}, "without_it_on_the_same_k_points": {"sizes_of_spin_moments_μB": {"Mn": 4.13}}, "list_of_orders": [{"order": "the ground state's order (spins opposed in all of the Mn–Mn pairs at 2.76 Å, all at 2.95 Å and none at 3.78 Å)", "energy_meV_per_magnetic_atom": -113}, {"order": "spins opposed in none of the Mn–Mn pairs at 2.76 Å, all at 2.95 Å and none at 3.78 Å", "energy_meV_per_magnetic_atom": -69}, {"order": "spins opposed in all of the Mn–Mn pairs at 2.76 Å, all at 2.95 Å and all at 3.78 Å", "energy_meV_per_magnetic_atom": -45}, {"order": "spins opposed in all of the Mn–Mn pairs at 2.76 Å, none at 2.95 Å and none at 3.78 Å", "energy_meV_per_magnetic_atom": -37}, {"order": "parallel spins", "energy_meV_per_magnetic_atom": 0}]}, "ground_state": {"method": "r²SCAN", "program": "dft", "energy_above_hull_meV_per_atom": 50}, "notes_on_the_results": {"notes": ["By their coarse meshes of k-points, the list's energies can be several meV off.", "Spins are opposed in all of the Mn–Mn pairs at 2.73 Å and in all at 2.91 Å.", "This is the lowest state found from 12 collinear starts. The list's distances and energies, per Mn, are from rougher runs with fewer k-points, on the structure relaxed from parallel spins. With the two compared states relaxed and with the full k-points, this state lies 122 meV per Mn below parallel spins. The list leaves out further states, from −36 up."]}}